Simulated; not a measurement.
{"formula": "ZnGa2GeN4", "space_group": "I-42m", "property": "point defect", "of": {"defect": "Ga vacancy"}, "method": {"name": "HSE06 supercell at one k-point, with the atoms held where r²SCAN left them after a search in PBEsol, and corrected for its size", "program": "VASP 6.6.1, with our DFT code for the band gap and the permittivities, and pydefect 0.10.1 for the correction", "known_error": "This sort of defect wasn't checked systematically, but donors' levels deeper than 0.1 eV were 0.3 eV from measured ones on average, and anion vacancies' 0.5 eV; it binds localised holes less deeply than our study in r²SCAN, by up to 2 eV in the widest gaps."}, "notes": ["Charges from +3 to −3 were calculated, in a supercell of 80 atoms whose images lie 10.0 Å apart. There, at one mean-value k-point, away from Γ, VASP relaxed 40 defect structures with PBEsol, and then, with r²SCAN, the best at each charge that the defect held. A relaxation stops, often at its first step in the second functional, once it is predicted to gain under 4 meV more in the first or 8 meV in the second, and that gain is counted. One that runs out of steps may have up to 50 meV left. The size correction (after Kumagai and Oba) uses a static permittivity of 9.9 to 10.1 by axis.", "At a charge of −1 or above, the vacancy's holes can bond the anions around it in many ways. So further starting structures brought those anions together, or moved one towards the empty site. The most promising new structures, if any, were also relaxed in r²SCAN, and count where it finds them clearly lower. A still lower one isn't ruled out.", "The remaining notes are on the crystal's structure and ground state.", "The gap in r²SCAN is typically 20 to 30% too narrow, by our tests."], "caution": "Some of these results are doubtful; see the notes after them.", "structure": {"cell": {"a": 4.524, "c": 8.867}, "sites": [["Zn", "2a", 0, 0, 0], ["Ga", "4d", 0, 0.5, 0.25], ["Ge", "2b", 0, 0, 0.5], ["N", "8i", 0.234, 0.234, 0.3748]], "relaxed_in": "r²SCAN", "starting_structure": "a calculated one from the Alexandria database"}, "values": {"host_band_gap_eV": 2.99, "stable_charges": null, "transition_levels": [{"charges": "+3/+2", "above_valence_band_eV": 0.47, "below_conduction_band_eV": 2.52}, {"charges": "+2/+1", "above_valence_band_eV": null, "below_conduction_band_eV": null}, {"charges": "+1/0", "above_valence_band_eV": null, "below_conduction_band_eV": null}, {"charges": "0/-1", "above_valence_band_eV": null, "below_conduction_band_eV": null}, {"charges": "-1/-2", "above_valence_band_eV": null, "below_conduction_band_eV": null}, {"charges": "-2/-3", "above_valence_band_eV": null, "below_conduction_band_eV": null}]}, "ground_state": {"method": "r²SCAN", "program": "our DFT code", "energy_above_hull_meV_per_atom": 6, "magnetic_order": "none"}, "notes_on_the_results": {"notes": ["VASP then ran HSE06 on eight of the defect's structures and on the perfect cell, with the atoms held. Those are the states that were stable in r²SCAN or might become so, and the hybrid hasn't tested any other charge. The valence-band top is the perfect cell's highest level, moved by r²SCAN's step from its k-point to the true top, and the gap of 3.0 eV is HSE06's by our DFT code.", "The study in r²SCAN has these doubts. The closed shell at a charge of +1 came out unstable beside a stable open one, from whose structure it wasn't started. So a lower form or spin of it may have been missed, and its energy and levels aren't settled. That charge may be the lowest in mid-gap, so the energy there isn't settled. With the Fermi level at the valence-band top, Ge on Ga's site and a distant vacancy of Ge together cost 2.9 eV less, so there this vacancy may turn into such a pair. The hybrid ran only on its structures, so a level beside a charge of +1 isn't settled here either.", "A hybrid can put a charge's structures and spins in another order than r²SCAN does, and tends to favour bonds between anions. So any other one that r²SCAN had relaxed was to be repeated too, if by r²SCAN's differences of energy it would come within 0.2 eV of being stable in HSE06, or within 0.8 eV where it has more such bonds than r²SCAN's choice. None came so near.", "The level (+3/+2) lies 0.47 eV above the valence-band top and 2.52 eV below the conduction-band bottom.", "At a charge of −3, its 4 nearest N (at first 1.95 Å away) move about 0.1 Å outwards. At a charge of −2, with one unpaired electron and 75% of the atoms' spin on one N, its 4 nearest N (at first 1.95 Å away) move about 0.15 Å outwards. At a charge of −1, with two unpaired electrons and 78% of the atoms' spin on three N, its 4 nearest N (at first 1.95 Å away) move about 0.2 Å outwards. At a charge of 0, with three unpaired electrons and 81% of the atoms' spin on four N, its 4 nearest N (at first 1.95 Å away) move about 0.15 Å outwards. At a charge of +1, one N atom nearby moves 2.1 Å, into the empty site, and then has 3 N at 1.50 to 1.57 Å.", "At a charge of +2, HSE06 leaves a force of 0.7 eV/Å, net of any in the perfect cell, on an atom, so that state might gain up to some tenths of an eV by relaxing.", "Each charge's spin was chosen at a k-point that splits degenerate levels, and in PBEsol unless another came close there, so a higher one may be the true one. At a charge of +1 it has in effect become N on Ga's site beside a vacancy of N. No barrier to that change was calculated, so a plain vacancy may persist, with other levels. Only the nearest neighbours are listed, so longer bonds may be left out.", "The charge −1 is stable by only 0.10 eV, which is within this method's error, so it may not be stable at all. HSE06 often makes so wide a gap too narrow, by a few tenths of an eV or, in the widest, by over 2 eV, so levels may lie further from one edge or both than is given, and one just inside the true gap may be missed.", "Separate calculations, on this crystal or similar ones, suggest that, at a charge of +3, +2, −1, −2 or −3, the vacancy may have a lower structure than this search found, in which an atom of another element has left its own site for the empty one. So the values that this is estimated to change most aren't given, and others may be off by some tenths of an eV. The other values and notes are for the structures that were found, which may persist behind a barrier that wasn't calculated."]}, "run_times": {"this_property": ["Our DFT code, r²SCAN single point (8 atoms, 5×5×5 k-mesh): 7 s on 4 vCPUs (AMD EPYC).", "Our DFT code, HSE06 single point (8 atoms, 5×5×5 k-mesh): 13 s on 16 vCPUs (AMD EPYC).", "Our DFT code, r²SCAN single point with band energies (8 atoms, 245 k-points, bands at 4 k-points): 8 s on 4 vCPUs (AMD EPYC).", "Our DFT code, r²SCAN DFPT Γ-point phonons, permittivity and Born charges with their ground state (8 atoms, 147 k-points, further k-points of its own for the field's response): 83 s on 4 vCPUs (Intel Xeon Platinum 8488C).", "pydefect, finite-size charge corrections, 58 runs: 2 to 3 s each on 4 vCPUs, summing to 2.3 min.", "Its runs, timed or not, include those on the perfect crystal, and the semilocal search for the defect's structures."]}}